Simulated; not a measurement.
{"formula": "Sc2Co", "space_group": "I4/mcm", "property": "relaxed structure and ground state", "method": {"name": "vdW-DF2", "program": "VASP 6.6.1", "in_general": "The crystal is relaxed with density functional theory in VASP, a plane-wave PAW code, using vdW-DF2, a nonlocal van der Waals functional, with spin. DFT starts from a learned potential's guess (PET-MAD or PET-OMat) where that lies near the starting structure, and from the starting structure too where the guess goes far. A few collinear magnetic orders are tried wherever a moment survives, and the relaxation keeps the starting symmetry unless such an order lowers it. All this is at 0 K, for perfectly ordered crystals, without zero-point energy, spin–orbit coupling or a Hubbard U. VASP gives the energies, forces and stresses, and our own optimiser moves the atoms and the cell, with the stress corrected for the finite cutoff."}, "structure": {"cell": {"a": 6.344, "c": 5.76}, "sites": [["Sc", "8h", 0.1777, 0.6777, 0], ["Co", "4a", 0, 0, 0.25]], "relaxed_in": "vdW-DF2", "starting_structure": "a measured one from the Crystallography Open Database", "before_relaxation": {"space_group": "I4/mcm", "cell": {"a": 6.377, "c": 5.618}, "sites": [["Sc", "8h", 0.1744, 0.6744, 0], ["Co", "4a", 0, 0, 0.25]]}}, "values": {"volume_Å3_per_atom": 19.32, "density_g_per_cm3": 4.26, "formation_energy_eV_per_atom": -0.334, "band_gap_eV": 0.0, "magnetic_order": "none"}, "measured": ["Measured at an unlisted temperature: a = 6.377 Å and c = 5.618 Å (Havinga et al., Journal of the Less-Common Metals 27, 169, 1972; COD 1524513). The relaxed volume is 1.5% larger. In the measured cell, the relaxed fractional coordinates put every atom within 0.03 Å of its measured place."], "notes_on_the_results": {"notes": ["Relaxed Sc₂Co: space group I4/mcm, 6 atoms in the primitive cell, 19.32 Å³ per atom, 4.26 g/cm³", "Neighbours: Sc has 4 Co at 2.74 Å and 11 Sc at 3.16 to 3.66 Å. Co has 8 Sc at 2.74 Å and 2 Co at 2.88 Å.", "Formation energy: −0.334 eV per atom, from hcp Sc (space group P6_3/mmc) and ferromagnetic hcp Co (space group P6_3/mmc).", "Magnetism: no moments. No lower state came from starting with parallel or opposed spins.", "Band gap (vdW-DF2): none, so it is a metal. The density of states at the Fermi level, averaged over about 0.1 eV, is 1.35 per eV per atom."]}, "run_times": {"this_calculation": ["VASP, vdW-DF2 single point, 17 runs: from 46 s (6 atoms, 45 k-points, spin-polarised, light settings) to 7.8 min (12 atoms, 108 k-points, spin-polarised, light settings) on 16 vCPUs, summing to 47 min.", "The learned potential PET-OMat, finite-difference Hessian to precondition DFT's relaxation (6 atoms): 9 s on 4 vCPUs (AMD EPYC).", "VASP, vdW-DF2 relaxation (6 atoms, 192 k-points, 4 steps): 6.7 min on 16 vCPUs (AMD EPYC).", "VASP, vdW-DF2 single point with band energies (6 atoms, 360 k-points, bands at 94 k-points): 3.0 min on 16 vCPUs (AMD EPYC).", "Together these used 15 vCPU-hours."]}}